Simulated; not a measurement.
{"formula": "NaScP2S6", "space_group": "Fdd2", "property": "electric field gradients and quadrupole couplings", "method": {"name": "r²SCAN", "program": "dft", "known_error": "In our tests on 74 crystals, 83 quadrupole couplings of various elements lay typically 10% from the measured ones, and within 25% four times in five, though small ones can be far off."}, "notes": ["The gradients are for atoms at rest. Vzz is the tensor's principal value of largest size. A coupling is the size of eQVzz/h, for the isotope's tabulated quadrupole moment Q (Stone, IAEA, INDC(NDS)-0833, 2021). A site's number counts its element's sites in the structure's order.", "The remaining notes are on the crystal's structure and ground state.", "The gap in r²SCAN is typically 20 to 30% too narrow, by our tests."], "values": {"sites": {"Na": {"Vzz_1e21_V_per_m2": -0.32, "asymmetry": 0.38, "Vzz_axis": "at 52° to its shortest bond (to S)", "isotope": "23Na", "quadrupole_coupling_size_MHz": 0.798, "highest_NQR_line_MHz": 0.409}, "Sc": {"Vzz_1e21_V_per_m2": -0.35, "asymmetry": 0.71, "isotope": "45Sc", "quadrupole_coupling_size_MHz": 1.88, "highest_NQR_line_MHz": 0.382}, "P": {"Vzz_1e21_V_per_m2": -0.46, "asymmetry": 0.43}, "S1": {"Vzz_1e21_V_per_m2": 17.9, "asymmetry": 0.2, "isotope": "33S", "quadrupole_coupling_size_MHz": 30.0, "highest_NQR_line_MHz": 15.1}, "S2": {"Vzz_1e21_V_per_m2": 18.1, "asymmetry": 0.11, "isotope": "33S", "quadrupole_coupling_size_MHz": 30.4, "highest_NQR_line_MHz": 15.2}, "S3": {"Vzz_1e21_V_per_m2": 18.1, "asymmetry": 0.26, "isotope": "33S", "quadrupole_coupling_size_MHz": 30.3, "highest_NQR_line_MHz": 15.3}}}, "structure": {"cell": {"a": 8.277, "b": 11.262, "c": 21.775}, "sites": [["Na", "8a", 0, 0, 0], ["Sc", "8a", 0, 0, 0.3351], ["P", "16b", 0.1093, 0.4421, 0.6731], ["S", "16b", -0.0024, 0.2712, 0.8489], ["S", "16b", 0.0259, 0.2356, 0.5026], ["S", "16b", 0.0258, 0.2733, 0.667]], "relaxed_in": "r²SCAN", "starting_structure": "a calculated one from the Open Quantum Materials Database"}, "ground_state": {"method": "r²SCAN", "program": "dft", "energy_above_hull_meV_per_atom": 0, "magnetic_order": "none"}, "run_times": {"this_property": ["r²SCAN single point with electric field gradients (20 atoms, 96 k-points): 11 s on 16 vCPUs (AMD EPYC)."]}}